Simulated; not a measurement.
{"formula": "C3H2KN5O5", "space_group": "P2_1/c", "property": "orbital make-up of the electronic states", "method": {"name": "r²SCAN+rVV10, with Löwdin's projections of the states", "program": "our DFT code", "known_error": "In our tests on 61 crystals, our DFT code and VASP agreed within 0.05 eV on a centre and 1 point on a share nine times in ten, but another choice of orbitals often changes a share by 10 to 60% of itself, and typically moves a centre by 0.1 eV, or by 0.3 for an early metal's d and 0.7 for a metal's p."}, "notes": ["Our DFT code projects the states on free atoms' orbitals, made orthogonal by Löwdin's method, and our own script averages over energy, so counts and shares are approximate.", "A shell's centre is the mean energy of the middle 80% of its filled states, over all its element's atoms, and its marks are the means around their 10% and 90% points. Its count includes its share of the bonds, so a formally empty shell has one too.", "Energies are from the valence-band top, and states are counted down to −12 eV, or −17 for K 3p. A shell may have gaps between its marks, so its centre is a mean and needn't be a level. Weight in a distant band can pull a mark far out, and the centre too.", "The shares of the highest filled and the lowest empty state are means over any states that are degenerate with them. Those within 0.3 eV can differ, since a flatter band nearby can outweigh that state.", "The rest of the states lies in shells that aren't named, such as most elements' outer s, or in no orbital, as between the atoms. Most metals' empty p shells aren't projected on, so their neighbours' counts and shares take in part of that weight.", "The remaining notes are on the crystal's structure and ground state.", "The gap in r²SCAN+rVV10 is typically 20 to 30% too narrow, by our tests."], "caution": "Some of these results are doubtful; see the notes after them.", "structure": {"cell": {"a": 10.255, "b": 7.328, "c": 9.668, "beta": 102.33}, "sites": [["K", "4e", 0.0964, 0.0997, 0.1911], ["C", "4e", 0.2203, 0.5305, 0.1083], ["C", "4e", 0.246, 0.5354, 0.2612], ["C", "4e", 0.3485, 0.6031, 0.4702], ["O", "4e", 0.0508, 0.7289, 0.098], ["O", "4e", 0.0936, 0.6374, 0.8991], ["O", "4e", 0.3081, 0.0617, 0.4177], ["O", "4e", 0.3518, 0.636, 0.3334], ["O", "4e", 0.4041, 0.1414, 0.6307], ["N", "4e", 0.1187, 0.6352, 0.0306], ["N", "4e", 0.1846, 0.0483, 0.8456], ["N", "4e", 0.2496, 0.0054, 0.9833], ["N", "4e", 0.3127, 0.0606, 0.5466], ["N", "4e", 0.4398, 0.6835, 0.57], ["H", "4e", 0.4519, 0.6432, 0.6718], ["H", "4e", 0.5143, 0.7551, 0.5409]], "relaxed_in": "r²SCAN+rVV10", "starting_structure": "a measured one from the Crystallography Open Database"}, "values": {"filled_shells": {"K 3p": {"electrons_per_atom": 6.0, "centre_eV": -11.76, "lower_mark_eV": -11.9, "upper_mark_eV": -11.5}, "C 2p": {"electrons_per_atom": 1.9, "centre_eV": -5.4, "lower_mark_eV": -9.8, "upper_mark_eV": -0.7}, "O 2p": {"electrons_per_atom": 4.3, "centre_eV": -4.08, "lower_mark_eV": -8.7, "upper_mark_eV": -1.4}, "N 2p": {"electrons_per_atom": 2.9, "centre_eV": -5.58, "lower_mark_eV": -9.5, "upper_mark_eV": -1.0}, "H 1s": {"electrons_per_atom": 0.5, "centre_eV": -8.1, "lower_mark_eV": -10.8, "upper_mark_eV": -6.4}}, "shares_within_0.3_eV_of_the_valence_band_top_percent": {"N 2p": 62, "C 2p": 21, "O 2p": 15, "the rest": 2}, "shares_within_0.3_eV_of_the_conduction_band_bottom_percent": {"O 2p": 58, "N 2p": 39, "the rest": 3}, "shares_of_the_highest_filled_state_percent": {"N 2p": 61, "C 2p": 21, "O 2p": 16, "the rest": 2}, "shares_of_the_lowest_empty_state_percent": {"O 2p": 58, "N 2p": 39, "the rest": 3}}, "ground_state": {"method": "r²SCAN+rVV10", "program": "our DFT code", "energy_above_hull_meV_per_atom": 577, "magnetic_order": "none"}, "notes_on_the_results": {"notes": ["What a shell has below the lowest energy that is counted, as in the 2s bands of N, O and F, is left out, so its count can be short. That limit may run through a band here, so the marks and centres of H 1s may depend on it.", "The highest energy at which K 3p holds most of the states is −11.65 eV, and the next band begins 0.55 eV above that."]}, "run_times": {"this_property": ["Our DFT code, r²SCAN+rVV10 single point with density of states (64 atoms, 36 k-points, 288-point k-mesh for the density of states): 2.3 min on 16 vCPUs (AMD EPYC)."]}}